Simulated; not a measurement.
{"formula": "Li2MoO4", "space_group": "R-3", "property": "relaxed structure and ground state", "method": {"name": "RPBE", "program": "dft", "in_general": "The crystal is relaxed with density functional theory in a plane-wave PAW code, using RPBE, a GGA functional, with spin. DFT starts from a learned potential's guess (PET-MAD or PET-OMat) where that lies near the starting structure, and from the starting structure too where the guess goes far. A few collinear magnetic orders are tried wherever a moment survives, and the relaxation keeps the starting symmetry unless such an order lowers it. All this is at 0 K, for perfectly ordered crystals, without zero-point energy, spin–orbit coupling, a Hubbard U or long-range dispersion forces."}, "structure": {"cell": {"a": 14.778, "c": 9.861}, "sites": [["Li", "18f", 0.0164, 0.2104, 0.4146], ["Li", "18f", 0.017, 0.2107, 0.085], ["Mo", "18f", 0.0141, 0.2102, 0.7501], ["O", "18f", 0.0014, 0.324, 0.7491], ["O", "18f", 0.0814, 0.2082, 0.6005], ["O", "18f", 0.0812, 0.2089, 0.9003], ["O", "18f", 0.0979, 0.2116, 0.2494]], "relaxed_in": "RPBE", "starting_structure": "a measured one from the Crystallography Open Database", "before_relaxation": {"space_group": "R-3", "cell": {"a": 14.318, "c": 9.576}, "sites": [["Li", "18f", 0.0194, 0.2117, 0.4139], ["Li", "18f", 0.0242, 0.2136, 0.0851], ["Mo", "18f", 0.0193, 0.2151, 0.7494], ["O", "18f", 0.0019, 0.3283, 0.7487], ["O", "18f", 0.0875, 0.2138, 0.5965], ["O", "18f", 0.0889, 0.2145, 0.9019], ["O", "18f", 0.0996, 0.2098, 0.2502]]}}, "values": {"volume_Å3_per_atom": 14.8, "density_g_per_cm3": 2.79, "formation_energy_eV_per_atom": -2.128, "band_gap_eV": 4.37, "least_direct_gap_eV": 4.39, "magnetic_order": "none"}, "measured": ["Measured at 150 K: a = 14.318 Å and c = 9.576 Å (Yip et al., Dalton Transactions, 2009; COD 7024042). The relaxed volume is 9.7% larger. In the measured cell, the relaxed fractional coordinates put every atom within 0.10 Å of its measured place."], "notes_on_the_results": {"notes": ["Relaxed Li₂MoO₄: space group R-3, 42 atoms in the primitive cell, 14.80 Å³ per atom, 2.79 g/cm³", "Neighbours: Li1 and Li2 have 4 O at 2.01 to 2.08 Å [LiO₄ tetrahedron, angles 104 to 116°]. Mo has 4 O (1 at 1.78 and 3 at 1.79 Å) [MoO₄ tetrahedron]. O1, O2, O3 and O4 have 1 Mo at 1.78 to 1.79 Å and 2 Li at 2.01 to 2.08 Å. The shortest Li–Li distance is 3.25 Å and Li–Mo 3.30 Å.", "Formation energy: −2.128 eV per atom, from bcc Li (space group Im-3m), bcc Mo (space group Im-3m) and O₂ molecules.", "Magnetism: no moments survive from a start with parallel spins.", "Band gap (RPBE): 4.37 eV, indirect, from Γ to the zone-boundary point k = (0.5, 0, 0.5). The least direct gap is 4.39 eV, at a point near k = (0.33, 0, 0.13). Here k is in the reciprocal axes of the conventional cell."]}, "run_times": {"this_calculation": ["The learned potential PET-MAD, first guess at the structure, which DFT may not use (42 atoms): 11 s on 4 vCPUs (AMD EPYC).", "RPBE single point, 2 runs (42 atoms): 9 s (3×3×3 k-mesh, spin-polarised) and 11 s (4×4×4 k-mesh) on 16 vCPUs (Intel Xeon).", "RPBE relaxation (42 atoms, 3×3×3 k-mesh, 7 steps): 11 s on 16 vCPUs (Intel Xeon).", "RPBE single point with band energies, 2 runs (42 atoms, 3×3×3 k-mesh): 13 s (bands at 47 k-points) and 16 s (bands at 50 k-points) on 16 vCPUs (Intel Xeon).", "Together these used 17 vCPU-minutes."]}}